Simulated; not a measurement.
{"material": "Al0.67Sc0.33N with Ca on 2.08% of the cation sites and O on 2.08% of the anion sites, stress-free", "wanted": "its permittivity, stiffness and piezoelectric constants", "series": ["Wurtzites with 1 Ca on cation sites and 1 O on anion sites, in a cell of 48 formula units, stress-free: the host changes", "Al0.67Sc0.33N with 1 X on cation sites and 1 O on anion sites, in a cell of 48 formula units, stress-free: the element X changes", "Al0.67Sc0.33N with n Ca on cation sites and n O on anion sites, in a cell of 48 formula units, stress-free: the number n changes"], "method": "Plane-wave PAW DFT in our DFT code, at 0 K, in a neutral periodic cell of 48 formula units, Al31Sc16CaN47O, with a smooth cutoff centred at 570 eV (510 in HSE06). Structures were searched with the learned potential PET-MAD, and relaxed on the forces of r²SCAN+rVV10. The cations are in one fixed quasi-random arrangement. Vacancies and guest anions are on the lowest sites that a search of the stress-free phase found. The cell's a and c are relaxed, and it keeps its hexagonal shape. Values in r²SCAN, PBEsol, LDA and HSE06 are each relaxed again in that functional, on its own lattice. Gaps are between the last filled and the first empty level on four k-points that include Γ, after a search for lower electronic states. Optical permittivities and Born charges are by perturbation theory, on k-points that our DFT code refines. The ions' harmonic response, the stiffness and the Berry phases are by finite differences on the k-point (¼, ¼, ¼), and in HSE06 on those four points.", "definitions": "Permittivities are relative and at fixed strain, stiffnesses are at fixed field, and piezoelectric constants are the proper ones. All are those of one domain, with no part from moving walls, hopping defects or a change of phase. Axis 3 is c, from a cation to the anion that it bonds along c, and the tensors are averaged about it. d33f = e33/C33 and e31f = e31 − e33·C13/C33 are a clamped film's, kt² = e33²/(e33² + ε₀·ε33·C33), and the sound speed is the longitudinal one at open circuit. The effective polar frequency is that at which one vibration with all the Born charges' strength would give the ions' part of the permittivity. The shifts are means along axis 3, for a field or a strain along it, and linearity is tested only there. Coordinations are Hoppe's effective ones.", "known_errors": ["Mean errors of r²SCAN+rVV10 against measurements at room temperature, with marks that were set beforehand: undoped wurtzites' stiffness, 5% on 15 values (mark 10%); undoped wurtzites' piezoelectric constants, 17% on 6 values (mark 20%); undoped wurtzites' static permittivity, 8% on 5 values (mark 15%); AlScN's stiffness, 5% on 14 values (mark 10%) and 8% on 6 changes with doping (mark 50%); AlScN's piezoelectric constants e, 10% on 11 values (mark 20%) and 22% on 2 changes with doping (mark 50%); AlScN's piezoelectric constants d, 13% on 7 values (mark 30%); d33 in wurtzite alloys other than AlScN, 57% on 4 values (mark 30%), which misses; their gain in d33, 37% on 6 changes with doping (mark 50%); AlN alloys' coupling, 36% on 7 values (mark 30%) and 65% on 2 changes with doping (mark 50%), which misses; AlN alloys' sound speed, 6% on 5 values (mark 7%) and 20% on 3 changes with doping (mark 50%); AlN alloys' static permittivity, 19% on 8 values (mark 20%); wurtzites' optical permittivity, 12% on 11 values (mark 10%) and 37% on 5 changes with doping (mark 50%), which misses.", "For AlN and its alloys alone, the sizes were off by these amounts: static permittivity −35 to +15% (9 values); constants e −13 to +24% (14 values); constants d −22 to +28% (9 values); coupling −4 to +94% (7 values); stiffness −16 to +14% (19 values); optical permittivity −6 to −3% (3 values).", "Most alloys' measured values are films' or resonators', and laboratories differ by up to about half, so that error may not all be the method's. Strained films, GaN's piezoelectric constants and hosts other than AlN, GaN and ZnO weren't checked against measurements.", "Against denser k-meshes, in three alloys, the semilocal permittivities, stiffnesses and e33 moved by 0.2% at most, and the shears' e by under 2%.", "In 8 polar cells VASP, along our DFT code's patterns of shifts, differed on average by 12.6% in the ions' part of ε33, 1.2% in e33 and 0.3% in C33.", "In 12 nitride alloys, the standard deviation between two or three quasi-random arrangements was 0 to 8% in e33, 1 to 12% in d33f and 0 to 5% in ε33."], "phases": {"wurtzite": {"static_permittivity_33": {"r²SCAN+rVV10": 13.32, "r²SCAN": 13.25, "PBEsol": 14.39, "LDA": 14.27, "HSE06": 13.15}, "static_permittivity_11": {"r²SCAN+rVV10": 9.48, "r²SCAN": 9.52, "PBEsol": 10.04, "LDA": 9.86, "HSE06": 9.28}, "optical_permittivity_33": {"r²SCAN+rVV10": 5.19, "r²SCAN": 5.17, "PBEsol": 5.7, "LDA": 5.65, "HSE06": 4.93}, "optical_permittivity_11": {"r²SCAN+rVV10": 4.97, "r²SCAN": 4.95, "PBEsol": 5.41, "LDA": 5.37, "HSE06": 4.73}, "e33_C_per_m2": {"r²SCAN+rVV10": 2.7, "r²SCAN": 2.58, "PBEsol": 2.87, "LDA": 3.05, "HSE06": 2.7}, "e31_C_per_m2": {"r²SCAN+rVV10": -0.75, "r²SCAN": -0.72, "PBEsol": -0.78, "LDA": -0.82, "HSE06": -0.74}, "e15_C_per_m2": {"r²SCAN+rVV10": -0.25, "r²SCAN": -0.24, "PBEsol": -0.26, "LDA": -0.27, "HSE06": -0.24}, "d33_pm_per_V": {"r²SCAN+rVV10": 27.1, "r²SCAN": 24.4, "PBEsol": 36.1, "LDA": 40.2, "HSE06": 27.0}, "d31_pm_per_V": {"r²SCAN+rVV10": -9.7, "r²SCAN": -8.7, "PBEsol": -12.7, "LDA": -14.1, "HSE06": -9.6}, "d15_pm_per_V": {"r²SCAN+rVV10": -2.5, "r²SCAN": -2.4, "PBEsol": -2.7, "LDA": -2.6, "HSE06": -2.4}, "d33f_pm_per_V": {"r²SCAN+rVV10": 13.83, "r²SCAN": 12.95, "PBEsol": 16.62, "LDA": 17.49, "HSE06": 13.88}, "e31f_C_per_m2": {"r²SCAN+rVV10": -2.61, "r²SCAN": -2.42, "PBEsol": -2.97, "LDA": -3.28, "HSE06": -2.59}, "thickness_coupling_kt2_percent": {"r²SCAN+rVV10": 24.0, "r²SCAN": 22.2, "PBEsol": 27.2, "LDA": 29.7, "HSE06": 24.3}, "C33_GPa": {"r²SCAN+rVV10": 195, "r²SCAN": 199, "PBEsol": 173, "LDA": 174, "HSE06": 194}, "C11_GPa": {"r²SCAN+rVV10": 303, "r²SCAN": 302, "PBEsol": 288, "LDA": 302, "HSE06": 306}, "C12_GPa": {"r²SCAN+rVV10": 150, "r²SCAN": 146, "PBEsol": 148, "LDA": 159, "HSE06": 148}, "C13_GPa": {"r²SCAN+rVV10": 134, "r²SCAN": 131, "PBEsol": 132, "LDA": 141, "HSE06": 134}, "C44_GPa": {"r²SCAN+rVV10": 102, "r²SCAN": 101, "PBEsol": 96, "LDA": 101, "HSE06": 103}, "sound_speed_along_c_km_per_s": {"r²SCAN+rVV10": 8.71, "r²SCAN": 8.72, "PBEsol": 8.37, "LDA": 8.45, "HSE06": 8.71}, "gap_eV": {"r²SCAN+rVV10": 3.76, "r²SCAN": 3.81, "PBEsol": 3.25, "LDA": 3.19, "HSE06": 4.66}, "lattice_constants_A": {"r²SCAN+rVV10": [3.278, 4.987], "r²SCAN": [3.28, 5.008], "PBEsol": [3.285, 4.963], "LDA": [3.263, 4.903], "HSE06": [3.279, 4.989]}, "what_explains_them_in_r²SCAN+rVV10": {"c_over_a": 1.522, "mean_u": 0.3973, "least_and_most_buckling_of_a_column_A": [0.33, 0.62], "volume_per_cation_site_A3": 23.2, "density_g_per_cm3": 3.385, "by_element": {"Al": {"coordination": 4.0, "bond_A": 1.908, "bader_charge_e": 2.49, "born_charge_11_33_e": [2.64, 2.75], "shift_against_N_pm_per_MV_per_cm": 0.29, "shift_against_N_pm_per_percent_of_strain": 1.14}, "Sc": {"coordination": 4.0, "bond_A": 2.074, "bader_charge_e": 1.88, "born_charge_11_33_e": [3.0, 3.27], "shift_against_N_pm_per_MV_per_cm": 0.48, "shift_against_N_pm_per_percent_of_strain": 2.41}, "Ca": {"coordination": 3.9, "bond_A": 2.236, "bader_charge_e": 1.44, "born_charge_11_33_e": [2.24, 2.23], "shift_against_N_pm_per_MV_per_cm": 0.18, "shift_against_N_pm_per_percent_of_strain": 1.38}, "N": {"coordination": 3.8, "bond_A": 1.949, "bader_charge_e": -2.28, "born_charge_11_33_e": [-2.76, -2.92]}, "O": {"coordination": 3.3, "bond_A": 1.981, "bader_charge_e": -1.55, "born_charge_11_33_e": [-2.28, -2.5], "shift_against_N_pm_per_MV_per_cm": 0.22, "shift_against_N_pm_per_percent_of_strain": 1.3}}, "largest_shear_stress_that_the_held_shape_leaves_GPa": 0.4, "vacancies'_and_guest_anions'_sites": [{"what": "O", "bonded_sites": ["Al", "Ca", "Sc", "Sc"], "nearest_dopant_A": 2.0}], "effective_polar_frequency_11_33_per_cm": [607, 478], "ions'_part_of_the_permittivity_33": {"linear": 8.12, "between fields of ±1 MV/cm": 8.11}, "with_the_ions_clamped": {"e33_C_per_m2": -0.48, "C33_GPa": 356}, "ions'_part_of_e33_C_per_m2": {"linear": 3.18, "between strains of ±0.5%": 3.18}}}}, "changes": {"from": "AlN with Sc on 33.3% of the cation sites, stress-free", "the wurtzite phase's static permittivity along c": {"r²SCAN+rVV10": 0.39, "r²SCAN": 0.36, "PBEsol": 0.48, "LDA": 0.51, "HSE06": 0.37, "methods_agree_on_the_sign": "yes"}, "the wurtzite phase's e33, in C/m²": {"r²SCAN+rVV10": 0.18, "r²SCAN": 0.17, "PBEsol": 0.18, "LDA": 0.2, "HSE06": 0.17, "methods_agree_on_the_sign": "yes"}, "the wurtzite phase's d33 with its plane clamped, in pm/V": {"r²SCAN+rVV10": 1.77, "r²SCAN": 1.63, "PBEsol": 2.1, "LDA": 2.2, "HSE06": 1.71, "methods_agree_on_the_sign": "yes"}, "the wurtzite phase's thickness coupling kt², in %": {"r²SCAN+rVV10": 3.0, "r²SCAN": 2.9, "PBEsol": 3.2, "LDA": 3.3, "HSE06": 2.9, "methods_agree_on_the_sign": "yes"}, "the wurtzite phase's C33, in GPa": {"r²SCAN+rVV10": -14, "r²SCAN": -14, "PBEsol": -12, "LDA": -13, "HSE06": -14, "methods_agree_on_the_sign": "yes"}}, "r²SCAN+rVV10_structure_of_the_wurtzite_phase": {"cell_A": [[9.833, 0.0, 0.0], [0.0, 11.355, 0.0], [0.0, 0.0, 9.975]], "fractional_positions": {"Al": "0.9991 0.0125 0.0024; 0.1670 0.2428 0.0010; 0.9972 0.1599 0.2519; 0.9940 0.0061 0.5027; 0.1533 0.2530 0.5033; 0.9948 0.1697 0.7528; 0.1657 0.4098 0.7562; 0.1612 0.9267 0.2548; 0.9920 0.4929 0.5200; 0.9958 0.6658 0.7436; 0.1604 0.9249 0.7524; 0.3342 0.1699 0.2628; 0.5060 0.4103 0.2597; 0.5107 0.2492 0.5000; 0.3396 0.4944 0.0086; 0.5019 0.7469 0.9983; 0.5087 0.9207 0.2597; 0.5141 0.7505 0.5049; 0.5049 0.9118 0.7454; 0.8315 0.2452 0.0000; 0.6678 0.1620 0.2589; 0.6733 0.9983 0.5049; 0.8331 0.2480 0.5055; 0.6738 0.1641 0.7476; 0.8285 0.4107 0.7530; 0.6598 0.4966 0.9996; 0.8320 0.9289 0.2576; 0.6783 0.5021 0.5052; 0.8297 0.7512 0.5196; 0.6704 0.6665 0.7549; 0.8386 0.9259 0.7489", "Sc": "0.1605 0.4051 0.2394; 0.9962 0.4906 0.9778; 0.1652 0.7581 0.9874; 0.1617 0.7557 0.5072; 0.3341 0.9988 0.0063; 0.5017 0.2533 0.0004; 0.3362 0.9990 0.4833; 0.3306 0.1642 0.7341; 0.5054 0.4173 0.7383; 0.3383 0.6744 0.2388; 0.3305 0.4951 0.4853; 0.3377 0.6655 0.7485; 0.6678 0.0005 0.9949; 0.8276 0.4055 0.2475; 0.8309 0.7592 0.9768; 0.6661 0.6702 0.2424", "Ca": "0.9922 0.6702 0.2555", "N": "0.9956 0.0008 0.1950; 0.1659 0.2261 0.1924; 0.9938 0.1669 0.4436; 0.1437 0.4120 0.4489; 0.9989 0.0075 0.6921; 0.1479 0.2538 0.6924; 0.9988 0.1738 0.9442; 0.1849 0.4047 0.9512; 0.9919 0.4882 0.1804; 0.1740 0.7732 0.1956; 0.9853 0.6577 0.4902; 0.1478 0.9276 0.4425; 0.9980 0.4932 0.7178; 0.1566 0.7591 0.7189; 0.9962 0.6658 0.9383; 0.1540 0.9359 0.9403; 0.3393 0.0043 0.2276; 0.5027 0.2459 0.2139; 0.3310 0.1860 0.4572; 0.5213 0.4123 0.4533; 0.3343 0.9831 0.6949; 0.5163 0.2412 0.6901; 0.3272 0.1685 0.9426; 0.4985 0.4259 0.9450; 0.3455 0.4890 0.2066; 0.5066 0.7693 0.1865; 0.3475 0.6772 0.4556; 0.5216 0.9097 0.4480; 0.3184 0.4916 0.6921; 0.5186 0.7512 0.6935; 0.3434 0.6571 0.9634; 0.4999 0.9020 0.9341; 0.6671 0.0029 0.2066; 0.8312 0.2292 0.1908; 0.6718 0.1622 0.4497; 0.8337 0.4122 0.4598; 0.6703 0.9996 0.6974; 0.8331 0.2480 0.6952; 0.6751 0.1703 0.9357; 0.8109 0.4044 0.9437; 0.6537 0.4947 0.1898; 0.6754 0.6666 0.4519; 0.8358 0.9144 0.4501; 0.6843 0.5097 0.6941; 0.8305 0.7575 0.7138; 0.6572 0.6582 0.9478; 0.8482 0.9340 0.9353", "O": "0.8204 0.7810 0.1859"}}, "run_times": ["one phase's search with PET-MAD, and its r²SCAN+rVV10 relaxations in our DFT code, 2 runs (96 atoms): 510 to 850 s each on 8 vCPUs (AMD EPYC, Intel Xeon).", "r²SCAN+rVV10 relaxations and responses to fields and strains, for 1 phase, in our DFT code (96 atoms): 581 s on 16 vCPUs (AMD EPYC).", "the phases relaxed again in r²SCAN, in our DFT code, with steps from PET-MAD (96 atoms): 68 s on 8 vCPUs (AMD EPYC).", "r²SCAN relaxations and responses to fields and strains, for 1 phase, in our DFT code (96 atoms): 438 s on 16 vCPUs (AMD EPYC).", "the phases relaxed again in PBEsol, in our DFT code, with steps from PET-MAD (96 atoms): 56 s on 8 vCPUs (AMD EPYC).", "PBEsol relaxations and responses to fields and strains, for 1 phase, in our DFT code (96 atoms): 465 s on 16 vCPUs (AMD EPYC).", "the phases relaxed again in LDA, in our DFT code, with steps from PET-MAD (96 atoms): 75 s on 8 vCPUs (AMD EPYC).", "LDA relaxations and responses to fields and strains, for 1 phase, in our DFT code (96 atoms): 276 s on 16 vCPUs (AMD EPYC).", "HSE06 relaxations and responses to fields and strains, for 1 phase, in our DFT code (96 atoms): 130 s on one H200."]}